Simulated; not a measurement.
{"formula": "MgHgSn2P4", "space_group": "I-4", "property": "point defect", "of": {"defect": "La on Hg's site"}, "method": {"name": "DD-RSH-CAM supercell at one k-point, with the atoms held where r²SCAN+rVV10 left them after a search in PBEsol, and corrected for its size", "program": "VASP 6.6.1, with our DFT code for the band gap and the permittivities, and pydefect 0.10.1 for the correction", "known_error": "Seventeen donors' levels were 0.19 eV from measured ones on average, but the six deeper than 0.1 eV were 0.4 off and the worst 1.7."}, "notes": ["Charges from +1 to −1 were calculated, in a supercell of 48 atoms whose images lie 10.9 Å apart. There, at one mean-value k-point, away from Γ, VASP relaxed ten defect structures with PBEsol, and then, with r²SCAN+rVV10, the best at each charge that the defect held. A relaxation stops, often at its first step in the second functional, once it is predicted to gain under 4 meV more in the first or 8 meV in the second, and that gain is counted. One that runs out of steps may have up to 50 meV left. The size correction (after Kumagai and Oba) uses a static permittivity of 13.6 to 13.9 by axis.", "VASP then ran DD-RSH-CAM on two of the defect's structures and on the perfect cell, with the atoms held. Those are the states that were stable in r²SCAN or might become so, with any other spin that lay lowest in PBEsol but that neither of the two could hold, and the hybrid hasn't tested any other charge. The valence-band top is the perfect cell's highest level, moved by r²SCAN's step from its k-point to the true top, and the gap of 1.4 eV is DD-RSH-CAM's by our DFT code. These values leave out spin–orbit coupling, which narrows the ground state's gap by 0.02 eV. DD-RSH-CAM's share of exact exchange falls from 100% at short range to 10% at long range, which is the inverse of the crystal's electronic permittivity, and is half way between at 0.4 Å.", "Where La has a partly filled d or f shell, its levels are less sure, since its structures and spins come from semilocal functionals, and a hybrid too can misplace such a shell.", "Only the nearest neighbours are listed, so longer bonds may be left out.", "A shallow level's depth isn't the hybrid's own, since the model takes its mass and permittivity from the study in r²SCAN.", "The remaining notes are on the crystal's structure and ground state.", "Without spin–orbit coupling, a narrow gap in r²SCAN+rVV10 of a compound of Sb, Te, Hg or Tl can be too wide as well as too narrow."], "values": {"host_band_gap_eV": 1.38, "stable_charges": [1, 0], "transition_levels": [{"charges": "+1/0", "above_valence_band_eV": 1.38, "below_conduction_band_eV": 0.0, "kind": "shallow donor"}]}, "structure": {"cell": {"a": 5.889, "c": 11.505}, "sites": [["Mg", "2a", 0, 0, 0], ["Hg", "2c", 0, 0.5, 0.25], ["Sn", "2b", 0, 0, 0.5], ["Sn", "2d", 0, 0.5, 0.75], ["P", "8g", 0.2457, 0.2527, 0.6237]], "relaxed_in": "r²SCAN+rVV10", "starting_structure": "a calculated one from the Open Quantum Materials Database"}, "ground_state": {"method": "r²SCAN+rVV10", "program": "our DFT code", "energy_above_hull_meV_per_atom": 43, "magnetic_order": "none"}, "notes_on_the_results": {"notes": ["As the Fermi level rises through the gap, the defect's charge goes from +1 to 0. (+1/0) is shallow: no deeper state of its electron was found, and a hydrogen-like model with a calculated band mass of 0.11 free-electron masses binds it by under 0.01 eV. No negative state was found to be stable in the gap.", "Counting from the valence-band top, the study from r²SCAN+rVV10's energies, in HSE06's gap of 1.3 eV, has (+1/0) shallow, under 0.01 eV from the conduction-band bottom by a hydrogen-like model.", "At a charge of +1, it has 4 P at 2.80 to 2.84 Å, where Hg had 4 P at 2.56 Å."]}, "run_times": {"this_property": ["Our DFT code, r²SCAN DFPT permittivity and Born charges with their ground state (8 atoms, 128 k-points, 9×9×9 k-mesh for the density and further k-points of its own for the field's response): 1.8 min on 16 vCPUs (Intel Xeon).", "Our DFT code, RPA@r²SCAN dielectric matrix at one q-point with its ground state (8 atoms, 4 k-points, 832 empty bands, 150 eV screening cutoff): 16 s on 16 vCPUs (AMD EPYC).", "Our DFT code, DD-RSH-CAM single point (8 atoms, 75 k-points): 50 s on 16 vCPUs (AMD EPYC).", "Our DFT code, DD-RSH-CAM's screened stand-in single point with band energies (8 atoms, 75 k-points, bands at 1 k-point): 68 s on 16 vCPUs (AMD EPYC).", "Our DFT code, r²SCAN single point, 2 runs (8 atoms): 6 s (4×4×4 k-mesh) and 10 s (200 k-points) on 4 vCPUs (AMD EPYC).", "Our DFT code, r²SCAN single point with band energies, 2 runs (8 atoms, 4×4×4 k-mesh): 6 s (bands at 18 k-points) and 11 s (bands at 62 k-points) on 4 vCPUs (AMD EPYC).", "Our DFT code, HSE06 single point with band energies (8 atoms, 75 k-points, bands at 2 k-points): 27 s on 16 vCPUs (AMD EPYC 9R45).", "Our DFT code, r²SCAN single point with band energies (8 atoms, 5×5×5 k-mesh, bands at 4 k-points): 28 s on 4 vCPUs (AMD EPYC 7R43).", "Our DFT code, r²SCAN DFPT Γ-point phonons, permittivity and Born charges with their ground state (8 atoms, 128 k-points, 9×9×9 k-mesh for the density and further k-points of its own for the field's response): 85 s on 16 vCPUs (Intel Xeon).", "pydefect, finite-size charge corrections, 17 runs: 1 to 2 s each on 4 vCPUs (AMD EPYC), summing to 33 s.", "Its runs, timed or not, include those on the perfect crystal, and the semilocal search for the defect's structures."]}}